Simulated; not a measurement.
{"material": "amorphous Zr₇₁Mo₁₉Si₁₀", "family": "amorphous metals", "design": {"base": "Zr", "second": "Mo", "second_percent": 19, "third": "Si", "third_percent": 10, "fourth": null, "fourth_percent": 0}, "nominal_atomic_percent": {"Mo": 19.0, "Si": 10.0, "Zr": 71.0}, "method": "One cell of this glass, which learned potentials quenched from the melt and DFT then relaxed. One cell's values scatter about the glass's. So fast a quench leaves more disorder than a real glass has, and the composition may really crystallise or unmix. VASP then calculated the cells in r²SCAN at one k-point, without spin. A cell counts as relaxed if no force is over 0.15 eV/Å. For the moduli, our DFT code relaxed the atoms of this cell further, to a tolerance of 0.01 eV/Å, in r²SCAN at one k-point, at VASP's volume and with spin treated as in VASP. No atom moved by more than 0.05 Å. Our DFT code then relaxed the atoms again under each of six strains, at ±1%. A cell gives no moduli if an atom then moves by over 0.15 Å. One k-point is coarse for a metal, so a finer mesh could move the moduli either way. The moduli are Voigt's averages, an upper bound. Neighbours are counted within the mean of their solid-angle shells, and their means are over the atoms. The mean bond length averages each kind of bond's median. The formation energy is from the elements' crystals and molecules, whose runs had their own cutoff and k-meshes, with no correction.", "check_against_measurements": {"summary": "Against measurements on amorphous metals, this method's mean error, and its root-mean-square error in a change, were: density 3% high and 9% (31 cases); Young's modulus 9% low and 17% (58 cases, and 2 with no value). Over amorphous materials of all sorts, they were 1% high and 2% for 50 bond lengths, and 1% high and 13% for 53 coordination numbers. No formation energy or thermal conductivity was compared. Magnetisations were compared almost only for alloys rich in Fe, Co and Ni. The spins start parallel, so a dilute alloy can keep a moment here and really be no ferromagnet, as Co₄₅Y₅₅ did, with 0.12 T. Moduli for which DFT relaxed the atoms under strain, as here, weren't compared with measurements. In those that were, a learned potential proposed how the atoms shift, which relaxes them less fully, and so gives stiffer values. So this record's method is probably further below measured moduli, on average, than that comparison shows.", "properties": {"density": {"bar": "missed, with an error in a change of 9%, against a bar of 5.5% and 80% for predicting no change", "least_change_taken_as_resolved": "10%"}, "Young's modulus": {"bar": "unchecked", "least_change_taken_as_resolved": "22%"}}}, "atoms_in_the_cell": {"Mo": 19, "Si": 10, "Zr": 71}, "density_g_per_cm3": 6.87, "youngs_modulus_gpa": 82.017, "mean_coordination": 12.4, "mean_bond_length_angstrom": 3.11, "formation_energy_ev_per_atom": -0.071, "bulk_modulus_gpa": 112.226, "shear_modulus_gpa": 29.755, "failures": [], "structure_from_the_learned_potential": {"cubic_cell_side_angstrom": 12.765, "positions_angstrom": {"Mo": [[6.3, 5.707, 9.347], [10.128, 10.265, 10.148], [8.384, 11.043, 4.524], [8.922, 2.736, 6.669], [1.994, 11.923, 10.057], [2.343, 12.559, 7.724], [4.213, 12.234, 6.008], [4.598, 7.148, 4.492], [1.081, 3.747, 12.722], [10.454, 5.61, 9.298], [4.339, 2.085, 6.757], [12.388, 8.715, 6.374], [0.108, 3.299, 4.54], [4.372, 9.441, 5.551], [0.35, 6.399, 12.152], [8.16, 1.579, 0.154], [2.547, 4.114, 10.817], [11.279, 12.666, 10.073], [4.79, 5.346, 11.259]], "Si": [[12.423, 10.789, 1.101], [6.53, 2.994, 1.543], [7.704, 3.104, 4.302], [3.085, 9.861, 11.174], [3.085, 12.618, 3.424], [12.187, 6.874, 1.723], [2.697, 5.886, 12.696], [10.952, 6.73, 6.945], [4.282, 4.895, 3.429], [6.836, 8.203, 8.472]], "Zr": [[10.685, 1.003, 1.83], [0.935, 6.206, 7.581], [10.364, 2.486, 9.029], [6.815, 10.391, 6.578], [11.467, 4.026, 6.832], [12.115, 0.888, 6.912], [7.02, 7.455, 5.705], [0.279, 12.509, 3.183], [11.054, 8.653, 12.733], [6.825, 5.491, 3.072], [9.53, 6.971, 2.33], [12.254, 6.134, 4.521], [1.499, 3.042, 7.759], [3.925, 4.515, 8.414], [9.847, 8.424, 4.925], [8.351, 4.098, 10.694], [5.922, 4.496, 5.906], [4.896, 2.199, 3.938], [11.999, 4.021, 1.98], [2.008, 7.839, 5.235], [2.366, 11.534, 0.752], [8.236, 0.72, 10.568], [4.951, 9.952, 0.649], [0.502, 1.545, 9.922], [10.175, 11.773, 12.361], [7.83, 0.804, 2.808], [8.429, 5.689, 7.67], [7.07, 5.512, 0.093], [12.625, 9.145, 3.318], [4.454, 10.32, 8.651], [10.489, 5.683, 12.388], [2.837, 1.517, 12.098], [9.272, 12.406, 7.725], [10.275, 1.835, 4.583], [5.75, 2.628, 11.425], [5.46, 8.105, 10.929], [9.11, 3.707, 1.846], [1.923, 1.388, 5.336], [7.905, 8.679, 0.223], [9.825, 10.496, 2.418], [12.286, 11.015, 8.198], [9.398, 5.155, 4.827], [6.778, 2.854, 8.369], [2.49, 7.143, 10.316], [4.099, 3.895, 0.941], [4.66, 7.04, 1.411], [4.959, 0.719, 1.278], [11.964, 7.869, 9.551], [7.374, 11.609, 0.668], [4.95, 12.021, 11.273], [1.849, 5.883, 2.498], [3.302, 9.675, 3.109], [7.445, 10.41, 10.093], [8.665, 7.437, 10.44], [1.511, 10.96, 5.541], [0.15, 0.582, 0.016], [6.117, 12.715, 8.437], [0.244, 10.3, 11.19], [1.826, 9.261, 8.193], [6.748, 8.93, 3.113], [12.676, 4.607, 10.085], [10.768, 2.471, 11.942], [7.014, 0.895, 5.777], [2.56, 4.551, 5.395], [1.694, 8.456, 0.563], [5.703, 11.653, 3.7], [1.91, 2.345, 2.426], [9.524, 9.052, 7.816], [4.39, 7.286, 7.467], [3.715, 1.481, 9.307], [11.04, 11.301, 5.254]]}}, "structure_relaxed_by_dft": {"cubic_cell_side_angstrom": 12.753, "positions_angstrom": {"Mo": [[6.337, 5.638, 9.247], [10.125, 10.135, 10.13], [8.334, 11.047, 4.45], [8.977, 2.703, 6.704], [1.969, 11.908, 10.033], [2.398, 12.508, 7.695], [4.222, 12.194, 5.953], [4.615, 7.134, 4.494], [1.07, 3.696, 12.635], [10.528, 5.646, 9.309], [4.349, 2.066, 6.716], [12.412, 8.74, 6.336], [0.108, 3.355, 4.424], [4.367, 9.483, 5.555], [0.278, 6.557, 12.162], [8.149, 1.701, 0.089], [2.714, 3.877, 10.832], [11.291, 12.674, 10.032], [4.74, 5.53, 11.192]], "Si": [[12.347, 10.9, 1.115], [6.478, 3.072, 1.456], [7.727, 3.072, 4.37], [3.085, 9.918, 11.25], [3.056, 12.693, 3.454], [12.093, 6.896, 1.737], [2.599, 5.86, 12.628], [10.986, 6.713, 6.91], [4.211, 4.847, 3.458], [6.812, 8.173, 8.482]], "Zr": [[10.578, 0.953, 1.78], [1.016, 6.241, 7.622], [10.428, 2.556, 9.009], [6.799, 10.34, 6.533], [11.652, 3.999, 6.775], [12.03, 0.865, 6.978], [7.019, 7.371, 5.805], [0.25, 12.633, 3.211], [10.968, 8.717, 12.745], [6.811, 5.442, 3.165], [9.433, 6.962, 2.301], [12.259, 6.174, 4.503], [1.554, 3.034, 7.845], [4.008, 4.413, 8.441], [9.851, 8.424, 4.883], [8.333, 4.122, 10.654], [5.961, 4.435, 5.971], [4.904, 2.155, 3.94], [11.979, 3.98, 1.932], [2.032, 7.858, 5.167], [2.355, 11.515, 0.86], [8.144, 0.768, 10.532], [4.961, 9.925, 0.706], [0.575, 1.604, 9.945], [10.159, 11.851, 12.257], [7.776, 0.868, 2.774], [8.535, 5.426, 7.672], [7.049, 5.59, 0.127], [12.579, 9.202, 3.301], [4.417, 10.243, 8.68], [10.486, 5.642, 12.359], [2.868, 1.37, 12.141], [9.245, 12.379, 7.793], [10.314, 1.763, 4.564], [5.671, 2.73, 11.373], [5.444, 8.109, 10.9], [9.07, 3.712, 1.844], [1.839, 1.429, 5.389], [7.827, 8.691, 0.193], [9.772, 10.512, 2.419], [12.251, 10.923, 8.2], [9.473, 5.081, 4.802], [6.78, 2.697, 8.345], [2.459, 7.282, 10.304], [4.047, 3.928, 0.929], [4.592, 6.992, 1.497], [4.96, 0.781, 1.252], [11.955, 7.916, 9.6], [7.393, 11.629, 0.717], [5.054, 11.978, 11.285], [1.788, 5.878, 2.481], [3.295, 9.636, 3.079], [7.434, 10.368, 10.095], [8.67, 7.399, 10.399], [1.494, 10.985, 5.478], [0.155, 0.633, 0.006], [6.116, 12.569, 8.394], [0.253, 10.333, 11.22], [1.816, 9.229, 8.098], [6.713, 8.876, 3.15], [0.011, 4.648, 10.151], [10.781, 2.453, 11.887], [7.055, 0.805, 5.76], [2.535, 4.572, 5.468], [1.621, 8.488, 0.607], [5.66, 11.661, 3.595], [1.967, 2.447, 2.427], [9.5, 8.999, 7.762], [4.316, 7.216, 7.506], [3.791, 1.386, 9.322], [11.013, 11.294, 5.252]]}}, "run_times": ["tight r²SCAN relaxation in our DFT code, 6 runs (100 atoms): 43 to 166 s each on 16 vCPUs (AMD EPYC, Intel Xeon).", "r²SCAN relaxations in our DFT code at a strain of each sign, 27 runs (100 atoms): 74 to 216 s each on 16 vCPUs (AMD EPYC, Intel Xeon)."]}